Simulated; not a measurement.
{"material": "amorphous Si₅₁Al₂₃B₁₆Ca₁₀ oxynitride with 29% N", "family": "silicate glasses and oxynitrides", "design": {"base": "Si", "second": "Ca", "second_percent": 10, "third": "Al", "third_percent": 23, "fourth": "B", "fourth_percent": 16, "nitrogen": 29}, "nominal_atomic_percent": {"Al": 9.24, "B": 6.43, "Ca": 4.02, "N": 17.35, "O": 42.48, "Si": 20.49}, "method": "One cell of this glass, which learned potentials quenched from the melt and DFT then relaxed. One cell's values scatter about the glass's. Springs kept the hot anions from pairing. So fast a quench leaves more disorder than a real glass has, and the composition may really crystallise or unmix. VASP then calculated the cells in r²SCAN+rVV10 at one k-point, without spin. A cell counts as relaxed if no force is over 0.15 eV/Å. A learned potential proposes how the ions follow a strain or a field, and directions in which it slides are pinned. That can leave one cell's modulus a fifth too high. The moduli are Voigt's averages, an upper bound. Neighbours are counted within 1.32 times the cation's usual distance to its three nearest anions, and their means are over the cations. The mean bond length averages each kind of bond's median. The formation energy is from the elements' crystals and molecules, whose runs had their own cutoff and k-meshes, with no correction. The electrons' responses are plain r²SCAN's. The spectrum is of independent electrons on a finer mesh, with the empty bands raised by HSE06's shift. Tauc's line is fitted where α is 30,000 to 200,000 per cm, and no gap is given where it ends well below the cells' lowest transitions. The index is at 633 nm, from ε∞ in a finite field, with that spectrum's dispersion.", "check_against_measurements": {"summary": "Against measurements on dense films and bulk glasses of oxides and oxynitrides, this method's mean error, and its root-mean-square error in a change, were: density 1% low and 5% (45 cases); Young's modulus 18% low and 21% (29 cases); index 1% high and 3% (34 cases); dielectric constant κ 3% low and 37% (76 cases); Tauc gap 13% low and 23% (31 cases, and 1 with no value). Over amorphous materials of all sorts, they were 1% high and 2% for 50 bond lengths, and 1% high and 13% for 53 coordination numbers. No formation energy or thermal conductivity was compared.", "properties": {"density": {"bar": "met", "least_change_taken_as_resolved": "12%"}, "Young's modulus": {"bar": "missed, with an error in a change of 21% (23% among films), against a bar of 11% and 64% for predicting no change", "least_change_taken_as_resolved": "26%"}, "refractive index": {"bar": "missed, with an error in a change of 4.1% among films, against a bar of 3.5% and 19% for predicting no change", "least_change_taken_as_resolved": "7%"}, "dielectric constant κ": {"bar": "missed, with an error in a change of 37% (45% among films), against a bar of 15% and 90% for predicting no change", "least_change_taken_as_resolved": "45%"}, "Tauc gap": {"bar": "missed, with an error in a change of 23%, against a bar of 9% and 39% for predicting no change", "least_change_taken_as_resolved": "26%"}, "mean bond length": {"bar": "missed, with an error in a change of 2.7% among films, against a bar of 2% and 22% for predicting no change", "least_change_taken_as_resolved": "4%"}, "mean coordination number": {"bar": "missed, with an error in a change of 13% (15% among films), against a bar of 10% and 69% for predicting no change", "least_change_taken_as_resolved": "17%"}}}, "caution": "Some of these results are doubtful; see the notes after them.", "atoms_in_the_cell": {"Al": 9, "B": 6, "Ca": 4, "N": 17, "O": 41, "Si": 20}, "density_g_per_cm3": 2.567, "youngs_modulus_gpa": 93.735, "mean_coordination": 4.026, "mean_bond_length_angstrom": 1.798, "formation_energy_ev_per_atom": -2.42, "static_dielectric_constant": 8.258, "refractive_index": 1.664, "tauc_gap_ev": 5.89, "bulk_modulus_gpa": 72.852, "shear_modulus_gpa": 36.457, "electronic_dielectric_constant": 2.721, "hse06_gap_between_levels_at_gamma_ev": 4.84, "failures": [], "structure_from_the_learned_potential": {"cubic_cell_side_angstrom": 10.763, "positions_angstrom": {"Al": [[7.943, 1.011, 5.946], [10.283, 2.949, 1.391], [7.843, 4.745, 2.541], [3.838, 3.708, 6.563], [7.391, 5.588, 7.941], [4.03, 2.176, 10.347], [10.149, 10.48, 2.32], [1.972, 3.89, 2.677], [3.329, 9.097, 6.62]], "B": [[8.008, 9.057, 5.094], [4.052, 0.923, 2.321], [10.246, 8.017, 1.277], [3.268, 6.357, 7.563], [9.926, 5.79, 7.81], [1.858, 2.299, 5.408]], "Ca": [[7.117, 1.789, 0.386], [4.853, 0.455, 5.513], [5.207, 7.153, 3.224], [1.544, 4.061, 9.738]], "N": [[6.436, 5.337, 9.563], [9.574, 1.398, 2.196], [4.037, 4.037, 10.457], [2.828, 2.15, 6.511], [6.89, 7.378, 7.632], [5.427, 1.409, 9.366], [2.332, 2.824, 4.164], [3.349, 10.431, 2.351], [5.098, 3.66, 7.91], [3.817, 4.129, 2.523], [9.378, 9.073, 1.341], [4.962, 3.674, 5.092], [9.028, 5.059, 8.591], [2.804, 5.258, 6.714], [9.543, 3.963, 2.993], [0.364, 7.097, 1.218], [3.665, 10.588, 7.744]], "O": [[0.774, 9.95, 3.145], [6.753, 5.309, 3.762], [4.138, 10.18, 10.421], [0.822, 7.148, 5.691], [6.012, 9.597, 8.659], [7.673, 2.704, 8.814], [9.483, 3.171, 10.605], [7.367, 3.016, 2.28], [2.769, 5.969, 1.038], [5.075, 8.544, 1.63], [2.617, 1.964, 9.292], [2.488, 7.918, 3.034], [7.471, 10.286, 5.148], [9.59, 6.375, 4.181], [1.116, 5.309, 3.165], [6.465, 1.474, 6.805], [0.52, 1.973, 5.667], [4.008, 6.071, 8.685], [5.324, 6.346, 5.571], [4.562, 1.519, 3.497], [5.397, 5.918, 1.18], [7.204, 10.463, 0.678], [5.018, 8.881, 6.064], [7.159, 7.969, 4.943], [2.76, 9.741, 5.025], [9.364, 8.796, 5.22], [0.251, 4.65, 5.485], [7.02, 7.807, 10.522], [9.396, 6.691, 6.884], [1.195, 3.309, 1.185], [8.213, 2.109, 4.665], [2.555, 8.509, 0.579], [8.489, 9.18, 9.391], [2.889, 7.634, 7.362], [0.531, 5.615, 7.881], [10.403, 2.767, 8.198], [1.02, 0.554, 7.794], [7.934, 5.819, 1.188], [7.198, 4.762, 6.398], [4.356, 1.598, 1.188], [9.276, 0.768, 6.966]], "Si": [[10.523, 5.038, 3.949], [6.13, 4.893, 5.214], [9.97, 7.302, 5.476], [3.872, 9.373, 1.031], [6.715, 6.17, 0.212], [8.642, 2.432, 3.195], [4.814, 10.599, 9.033], [6.17, 2.352, 8.145], [6.078, 7.676, 6.17], [2.546, 1.126, 7.863], [2.32, 9.546, 3.463], [10.66, 1.512, 7.115], [4.893, 4.775, 9.154], [9.137, 3.435, 9.032], [1.22, 5.665, 6.346], [4.031, 3.087, 3.825], [4.056, 4.955, 1.12], [8.074, 9.263, 0.239], [7.097, 8.46, 8.866], [1.993, 7.319, 1.526]]}}, "structure_relaxed_by_dft": {"cubic_cell_side_angstrom": 10.757, "positions_angstrom": {"Al": [[7.926, 1.02, 5.938], [10.279, 2.942, 1.383], [7.845, 4.753, 2.534], [3.837, 3.705, 6.558], [7.388, 5.576, 7.933], [4.026, 2.173, 10.346], [10.134, 10.468, 2.332], [1.973, 3.89, 2.679], [3.323, 9.097, 6.62]], "B": [[7.997, 9.059, 5.086], [4.044, 0.91, 2.322], [10.227, 8.0, 1.282], [3.263, 6.352, 7.558], [9.929, 5.797, 7.815], [1.855, 2.299, 5.403]], "Ca": [[7.123, 1.806, 0.373], [4.877, 0.428, 5.491], [5.153, 7.117, 3.244], [1.571, 4.09, 9.732]], "N": [[6.438, 5.336, 9.562], [9.571, 1.399, 2.201], [4.048, 4.03, 10.459], [2.821, 2.154, 6.512], [6.881, 7.364, 7.629], [5.426, 1.413, 9.36], [2.34, 2.825, 4.163], [3.355, 10.407, 2.355], [5.101, 3.669, 7.904], [3.82, 4.142, 2.537], [9.355, 9.062, 1.35], [4.969, 3.666, 5.095], [9.03, 5.062, 8.592], [2.807, 5.257, 6.697], [9.542, 3.963, 2.988], [0.359, 7.084, 1.24], [3.665, 10.584, 7.745]], "O": [[0.773, 9.937, 3.142], [6.747, 5.303, 3.754], [4.17, 10.155, 10.423], [0.828, 7.152, 5.684], [6.021, 9.609, 8.62], [7.668, 2.714, 8.8], [9.458, 3.157, 10.604], [7.362, 3.027, 2.267], [2.756, 5.952, 1.034], [5.093, 8.524, 1.657], [2.617, 1.972, 9.286], [2.496, 7.907, 3.034], [7.45, 10.287, 5.145], [9.581, 6.377, 4.185], [1.122, 5.309, 3.176], [6.45, 1.474, 6.798], [0.514, 1.969, 5.658], [3.985, 6.053, 8.694], [5.326, 6.327, 5.578], [4.561, 1.511, 3.498], [5.388, 5.922, 1.179], [7.199, 10.473, 0.651], [5.005, 8.864, 6.045], [7.154, 7.962, 4.937], [2.755, 9.743, 5.032], [9.356, 8.803, 5.212], [0.241, 4.646, 5.49], [7.006, 7.812, 10.508], [9.4, 6.704, 6.89], [1.196, 3.316, 1.181], [8.188, 2.121, 4.659], [2.574, 8.484, 0.574], [8.49, 9.174, 9.374], [2.894, 7.632, 7.361], [0.546, 5.622, 7.886], [10.402, 2.77, 8.192], [1.014, 0.551, 7.785], [7.93, 5.836, 1.187], [7.219, 4.749, 6.39], [4.33, 1.587, 1.186], [9.254, 0.779, 6.963]], "Si": [[10.514, 5.036, 3.951], [6.14, 4.878, 5.209], [9.966, 7.31, 5.477], [3.889, 9.348, 1.038], [6.706, 6.182, 0.212], [8.634, 2.433, 3.188], [4.822, 10.596, 9.029], [6.163, 2.355, 8.138], [6.076, 7.666, 6.166], [2.542, 1.125, 7.859], [2.319, 9.538, 3.467], [10.648, 1.511, 7.107], [4.896, 4.774, 9.157], [9.136, 3.439, 9.027], [1.221, 5.665, 6.34], [4.04, 3.084, 3.826], [4.051, 4.952, 1.124], [8.074, 9.263, 0.231], [7.094, 8.462, 8.847], [1.983, 7.309, 1.526]]}}, "notes_on_the_results": {"known_limit": "Over the 6 cells of amorphous Si₅₁Al₂₃B₁₆Ca₁₀ oxynitride with 29% N, 2 of the 38 B atoms have only two neighbours. The learned potential's fast quench often leaves such atoms, so boron's coordination here, and the properties that depend on it, needn't be a real glass's."}, "run_times": ["melt and quench on the learned potential PET-MAD-S 1.6 (with VASP's single points, to correct its pressure), 6 runs (97 to 102 atoms): 6,095 to 7,608 s each on 4 vCPUs (AMD EPYC).", "r²SCAN+rVV10 relaxation in VASP, 6 runs (97 to 102 atoms): 194 to 420 s each on 16 vCPUs (AMD EPYC, Intel Xeon).", "r²SCAN response to a field in VASP, 4 runs (97 to 102 atoms): 770 to 1,255 s each on 16 vCPUs (AMD EPYC).", "r²SCAN+rVV10 force constants in VASP, 4 runs (97 to 102 atoms): 368 to 760 s each on 16 vCPUs (AMD EPYC, Intel Xeon).", "r²SCAN+rVV10 elastic constants in VASP, 6 runs (97 to 102 atoms): 667 to 954 s each on 16 vCPUs (AMD EPYC, Intel Xeon).", "HSE06 levels in VASP, 4 runs (97 to 102 atoms): 125 to 153 s each on 16 vCPUs (AMD EPYC).", "r²SCAN optical spectrum in VASP, 4 runs (97 to 102 atoms): 553 to 581 s each on 16 vCPUs (AMD EPYC)."]}